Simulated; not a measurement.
{"formula": "BaMg4Ag", "space_group": "Pmma", "property": "Bader charges", "method": {"name": "r²SCAN, with Bader's analysis of the density", "program": "our DFT code", "known_error": "In our tests on over 100 crystals, our DFT code's and VASP's mean charges of an element differed by 0.01 e in the median, and by about 0.3 e at most, in perchlorates, where our DFT code's match a calculation with all the electrons."}, "notes": ["Sites are numbered by element in the order of the structure's list, and are given only where an element's atoms differ by 0.05 e or more.", "A Bader charge is not an oxidation state: in a salt it's usually smaller, and in an alloy it also counts how the atoms share the space.", "Our own script averages the atoms' charges, and gives any maximum of the density on a bond between two like atoms of a non-metal or metalloid to those atoms.", "Electrons between the atoms, as in an electride, count as an atom's unless the density has a maximum there."], "values": {"mean_charges_e": {"Ba": 1.05, "Mg": 0.64, "Ag": -3.61}, "charges_of_unlike_sites_e": {"Mg1": 1.09, "Mg2": 0.43, "Mg3": 0.51}, "mean_basin_volumes_Å3": {"Ba": 33.3, "Mg": 19.5, "Ag": 55.5}}, "structure": {"cell": {"a": 8.926, "b": 4.539, "c": 8.227}, "sites": [["Ba", "2e", 0.25, 0, 0.4046], ["Mg", "2a", 0, 0, 0], ["Mg", "2f", 0.25, 0.5, 0.0457], ["Mg", "4j", 0.0649, 0.5, 0.7254], ["Ag", "2e", 0.25, 0, 0.8143]], "relaxed_in": "r²SCAN", "starting_structure": "a calculated one from the Alexandria database"}, "ground_state": {"method": "r²SCAN", "program": "our DFT code", "energy_above_hull_meV_per_atom": 26, "magnetic_order": "none"}, "run_times": {"this_property": ["Our DFT code, r²SCAN single point with Bader charges (12 atoms, 270 k-points): 11 s on 16 vCPUs (AMD EPYC)."]}}